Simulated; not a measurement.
{"material": "amorphous SiO₂/largely crystalline HfO₂ with an oxide layer of 75% Nb and 25% Al", "family": "dipole layers between amorphous silica and largely crystalline hafnia", "design": {"dopant": "Nb", "codopant": "Al", "share": 25}, "added_cations_1e14_per_cm2": {"Al": 1.81, "Nb": 5.44}, "method": "Learned potentials made this structure. NEP89 quenched the two films, and PET-MAD relaxed them, and then, with every mass set to 25 u, melted the middle of the stack at 5000 K, held it at 3200 K for 4.5 ps, cooled it to 1400 K in 9 ps and then to 100 K, and relaxed it. r²SCAN at 500 eV (PAW, Γ point, dipole correction) then relaxed it for up to 12 steps, towards 0.12 eV/Å. Atoms tagged 0 stayed where the potentials put them, and those tagged 2 moved as one body. The undoped stacks' and crystalline oxides' values were calculated beforehand in the DFT code, with the same PAW files. A threshold shift is the vacuum step of a blank, which is the same stack with a layer of HfO₂, less this stack's.", "check_against_measurements": "This method missed its check: for six elements, differences between mean shifts were 0.32 V off, where 0.25 was allowed and predicting no change gives 0.44. That supports a large change's direction, and not its size. The other quantities are unchecked. Measured with Al alone, in other stacks: +40 mV for each 10¹⁴/cm² (Suarez-Segovia et al., IEEE Electron Device Letters), and +0.12 V for 0.56 nm of its oxide (Zheng et al., IEEE Transactions on Electron Devices, 2022). No measured shift was compared for Nb.", "limits": "There is no silicon channel, gate metal or fixed charge, and the layer was put at the interface by hand. The potentials have no explicit long-range electrostatics. PET-MAD's energies favour large dipoles more than r²SCAN's do, so it probably exaggerates differences between layers. The slab's free faces can set its gap. The melt's height is fixed by an assumed volume for each oxide, which the added thickness mostly repeats.", "note": "This is one small glass. Its step scatters from glass to glass by 0.6 to 1.2 V, depending on the layer, so only the mean of many is a prediction. A state's shares are as the DFT code divides it among the atoms, and another division would give other shares.", "zero_of_the_shifts": "The blank only adds HfO₂ to HfO₂, which should shift nothing, yet its vacuum step lies 0.26 ± 0.05 V from that of the stack with no layer, for an unknown cause. So the zero of these shifts is unsure by about that much, and those from the blank were mostly more negative than the measured ones. This layer's mean shift is negative from the blank and positive from the stack with no layer, so the calculation doesn't show which way it moves a threshold.", "threshold_shift_of_all_cells_V": {"mean": -0.023, "standard_error": 0.067, "cells": 127, "mean_from_the_stack_with_no_layer": 0.238}, "r2SCAN": {"vacuum_step_hafnia_less_silica_eV": -1.62, "slab_gap_eV": 3.407, "highest_filled_state_shares": {"Si": 0.0, "O": 0.95, "Hf": 0.05, "Nb": 0.0, "Al": 0.0}, "lowest_empty_state_shares": {"Si": 0.0, "O": 0.31, "Hf": 0.01, "Nb": 0.67, "Al": 0.0}, "threshold_shift_V": -0.175, "largest_force_left_eV_per_angstrom": 0.093, "dopants": {"Al": {"effective_coordination_number": 4.45, "oxygen_bond_angstrom": 1.793, "share_of_its_oxygens_on_Si": 0.22, "share_of_its_oxygens_on_Hf": 0.56}, "Nb": {"effective_coordination_number": 4.47, "oxygen_bond_angstrom": 1.899, "share_of_its_oxygens_on_Si": 0.27, "share_of_its_oxygens_on_Hf": 0.36}}, "Si_O_Si_bridges": 43, "oxygens_on_one_Si": 10, "O_O_bonds": 0}, "structure_from_the_learned_potentials": {"cell_angstrom": [10.5, 10.5, 29.0], "elements": "Si O O Si O O Si O O O O O O O O O O O Si Si O Si O O O O Si Si O O Si O O Si Si O Si O Si Si O O O O Si Si O O O O O O O Si Si O O O Si Si Si O O Si O O O Si O O O Si O O O O Hf O O O O Hf O O O O Hf O O O O O O Hf O Hf O O Hf O O O O Hf Hf Hf Hf Hf O Hf Hf Hf Hf O Hf Hf Hf O Hf O O O O Hf O Hf O O O O O O O O O O Hf O O Hf O Hf O O Nb O Nb O O Nb O O O O O Al O O O O O O O Nb Nb O O Al Nb O", "tags": "00100110100011011001000010011011101100100111100001101101110010010111010111121121111211222212122221221222112121112122112211122111221212221122211211111111111111111111111111", "positions_angstrom": [[9.808, 4.388, 5.806], [6.827, 3.411, 7.6], [0.382, 6.015, 9.256], [0.954, 9.727, 6.254], [6.502, 7.398, 5.258], [5.004, 6.824, 9.598], [2.974, 4.493, 8.974], [2.878, 5.903, 8.162], [8.729, 7.553, 9.58], [0.759, 0.532, 5.268], [5.803, 4.938, 5.81], [9.678, 7.114, 7.262], [5.276, 6.034, 12.081], [5.276, 4.253, 14.331], [9.866, 4.404, 7.421], [2.995, 8.32, 9.045], [9.829, 1.603, 11.401], [4.779, 7.23, 7.095], [6.358, 0.833, 6.242], [8.812, 0.451, 10.967], [8.28, 4.0, 5.412], [10.03, 7.358, 5.698], [0.396, 3.266, 5.314], [7.738, 0.859, 7.14], [6.045, 2.031, 9.625], [0.888, 8.255, 5.572], [6.811, 3.658, 6.004], [10.13, 7.002, 10.28], [2.172, 10.078, 10.889], [4.859, 0.7, 6.958], [0.036, 4.487, 8.884], [4.423, 0.847, 11.255], [6.122, 4.561, 9.999], [3.263, 0.778, 7.392], [5.828, 3.434, 8.867], [3.49, 4.854, 10.494], [3.914, 7.117, 8.438], [10.159, 9.804, 7.276], [5.86, 1.594, 11.172], [6.037, 6.415, 6.453], [4.265, 3.652, 8.419], [0.2, 3.801, 12.335], [5.916, 6.956, 14.295], [1.523, 3.771, 8.905], [4.977, 5.544, 10.59], [0.844, 1.93, 6.118], [7.196, 6.24, 7.612], [6.655, 10.052, 5.261], [10.175, 5.834, 5.132], [1.989, 2.074, 11.266], [3.324, 7.869, 11.621], [2.39, 1.992, 6.682], [0.752, 8.098, 10.608], [2.948, 0.941, 10.585], [7.415, 8.677, 5.655], [9.023, 9.767, 12.089], [9.484, 4.026, 10.049], [3.142, 1.05, 8.981], [9.21, 0.554, 7.787], [8.287, 7.394, 8.03], [0.625, 2.249, 12.148], [6.299, 2.237, 5.397], [8.869, 8.301, 5.011], [2.314, 8.524, 10.525], [10.222, 1.77, 7.318], [6.321, 0.187, 20.293], [7.208, 0.642, 11.41], [2.818, 7.393, 15.553], [7.6, 8.695, 7.297], [8.969, 0.286, 9.376], [2.43, 9.941, 6.922], [9.418, 4.565, 11.639], [0.96, 5.412, 18.279], [6.393, 5.635, 16.686], [9.882, 5.404, 20.384], [6.262, 8.985, 23.978], [6.54, 4.409, 18.521], [0.899, 10.314, 18.616], [2.764, 8.988, 23.98], [0.9, 2.888, 18.348], [9.892, 7.997, 20.477], [0.115, 7.808, 16.24], [7.592, 3.144, 14.837], [4.508, 6.582, 21.976], [8.025, 8.336, 14.217], [4.55, 8.163, 18.317], [4.506, 2.585, 23.552], [9.76, 6.546, 23.937], [1.01, 9.307, 22.167], [2.76, 3.733, 23.99], [8.255, 8.762, 18.726], [6.258, 1.292, 23.923], [8.219, 5.601, 18.558], [2.76, 10.422, 22.446], [1.002, 1.337, 21.967], [6.262, 10.423, 22.45], [4.506, 1.332, 21.966], [0.259, 7.915, 18.206], [9.761, 10.427, 22.453], [9.762, 8.99, 23.985], [9.549, 1.82, 16.236], [4.511, 9.305, 22.161], [8.01, 1.336, 21.971], [4.512, 7.839, 23.556], [0.972, 1.452, 19.809], [9.824, 4.17, 18.783], [1.008, 2.585, 23.557], [2.578, 4.169, 18.461], [6.255, 3.733, 23.98], [0.98, 6.778, 19.871], [8.094, 7.062, 19.965], [6.263, 9.394, 18.517], [8.013, 7.839, 23.557], [8.194, 3.093, 18.064], [6.258, 5.173, 22.456], [2.759, 5.174, 22.462], [4.502, 6.743, 19.793], [2.965, 2.663, 19.723], [1.011, 7.841, 23.562], [9.758, 1.294, 23.927], [2.633, 7.969, 19.835], [6.184, 2.741, 19.755], [4.522, 5.093, 18.414], [9.76, 5.176, 22.463], [8.014, 6.585, 21.975], [2.87, 9.426, 18.439], [3.496, 8.146, 14.282], [6.257, 5.468, 20.295], [8.011, 4.059, 22.17], [8.014, 9.308, 22.164], [2.79, 0.204, 20.3], [2.76, 6.546, 23.933], [7.36, 0.691, 17.902], [2.756, 1.291, 23.918], [1.009, 4.06, 22.175], [6.263, 6.543, 23.927], [7.928, 1.56, 19.731], [9.597, 0.216, 20.232], [4.506, 4.056, 22.165], [8.008, 2.587, 23.557], [9.758, 3.736, 23.989], [4.548, 1.449, 19.896], [2.716, 5.444, 20.261], [1.006, 6.588, 21.979], [0.494, 0.88, 15.38], [3.821, 6.235, 16.006], [4.734, 7.688, 12.945], [5.864, 9.179, 12.752], [9.714, 6.174, 11.598], [4.74, 4.541, 16.035], [0.785, 1.534, 13.599], [8.052, 4.366, 12.425], [10.393, 9.598, 15.415], [5.938, 3.093, 16.9], [4.501, 0.202, 18.317], [6.736, 3.734, 13.372], [9.663, 2.68, 20.129], [6.256, 7.944, 20.027], [1.968, 0.918, 16.273], [6.565, 8.631, 16.613], [1.373, 6.763, 15.172], [7.432, 0.538, 14.819], [5.912, 2.644, 12.337], [7.573, 9.822, 13.388], [7.116, 7.159, 15.74], [2.366, 8.498, 16.669], [8.941, 6.784, 16.05], [9.935, 9.264, 19.18], [7.637, 2.005, 16.263], [3.201, 3.661, 16.602]]}, "structure_after_r2SCAN": {"cell_angstrom": [10.5, 10.5, 29.0], "elements": "Si O O Si O O Si O O O O O O O O O O O Si Si O Si O O O O Si Si O O Si O O Si Si O Si O Si Si O O O O Si Si O O O O O O O Si Si O O O Si Si Si O O Si O O O Si O O O Si O O O O Hf O O O O Hf O O O O Hf O O O O O O Hf O Hf O O Hf O O O O Hf Hf Hf Hf Hf O Hf Hf Hf Hf O Hf Hf Hf O Hf O O O O Hf O Hf O O O O O O O O O O Hf O O Hf O Hf O O Nb O Nb O O Nb O O O O O Al O O O O O O O Nb Nb O O Al Nb O", "tags": "00100110100011011001000010011011101100100111100001101101110010010111010111121121111211222212122221221222112121112122112211122111221212221122211211111111111111111111111111", "positions_angstrom": [[9.808, 4.388, 5.806], [6.827, 3.411, 7.6], [0.382, 5.984, 9.252], [0.954, 9.727, 6.254], [6.502, 7.398, 5.258], [5.007, 6.793, 9.592], [2.974, 4.488, 8.966], [2.878, 5.903, 8.162], [8.755, 7.542, 9.581], [0.759, 0.532, 5.268], [5.803, 4.938, 5.81], [9.678, 7.114, 7.262], [5.304, 5.95, 12.068], [5.418, 4.127, 14.294], [9.866, 4.404, 7.421], [3.007, 8.318, 9.055], [9.988, 1.53, 11.4], [4.779, 7.23, 7.095], [6.358, 0.833, 6.242], [8.912, 0.436, 10.965], [8.28, 4.0, 5.412], [10.03, 7.358, 5.698], [0.396, 3.266, 5.314], [7.738, 0.859, 7.14], [6.061, 1.993, 9.593], [0.888, 8.255, 5.572], [6.811, 3.658, 6.004], [10.148, 6.967, 10.29], [2.193, 10.054, 10.896], [4.859, 0.7, 6.958], [0.055, 4.456, 8.869], [4.523, 0.708, 11.203], [6.131, 4.528, 9.989], [3.263, 0.778, 7.392], [5.828, 3.407, 8.861], [3.482, 4.842, 10.486], [3.914, 7.117, 8.438], [10.159, 9.804, 7.276], [5.928, 1.522, 11.135], [6.037, 6.415, 6.453], [4.265, 3.652, 8.419], [0.321, 3.759, 12.302], [6.065, 6.855, 14.224], [1.538, 3.748, 8.877], [4.979, 5.504, 10.573], [0.844, 1.93, 6.118], [7.196, 6.24, 7.612], [6.655, 10.052, 5.261], [10.175, 5.834, 5.132], [2.144, 2.056, 11.282], [3.403, 7.868, 11.622], [2.39, 1.992, 6.682], [0.804, 8.021, 10.659], [3.03, 0.879, 10.584], [7.415, 8.677, 5.655], [9.131, 9.686, 12.001], [9.538, 3.949, 10.038], [3.17, 1.029, 8.981], [9.21, 0.554, 7.787], [8.287, 7.394, 8.03], [0.767, 2.208, 12.148], [6.299, 2.237, 5.397], [8.869, 8.301, 5.011], [2.35, 8.494, 10.551], [10.222, 1.77, 7.318], [6.502, -0.012, 20.21], [7.327, 0.666, 11.417], [2.978, 7.239, 15.487], [7.6, 8.695, 7.297], [8.999, 0.3, 9.371], [2.43, 9.941, 6.922], [9.503, 4.479, 11.622], [1.133, 5.207, 18.187], [6.564, 5.456, 16.613], [10.065, 5.207, 20.291], [6.443, 8.789, 23.888], [6.718, 4.222, 18.439], [1.069, 10.104, 18.543], [2.945, 8.792, 23.889], [1.076, 2.677, 18.281], [10.079, 7.808, 20.4], [0.278, 7.645, 16.132], [7.713, 2.93, 14.756], [4.689, 6.386, 21.885], [8.194, 8.164, 14.12], [4.721, 7.964, 18.232], [4.688, 2.388, 23.461], [9.941, 6.35, 23.846], [1.191, 9.111, 22.076], [2.941, 3.537, 23.899], [8.427, 8.578, 18.662], [6.439, 1.095, 23.832], [8.395, 5.409, 18.478], [2.942, 10.226, 22.356], [1.184, 1.14, 21.876], [6.443, 10.226, 22.359], [4.687, 1.136, 21.876], [0.391, 7.698, 18.111], [9.942, 10.23, 22.362], [9.943, 8.794, 23.894], [9.715, 1.654, 16.18], [4.692, 9.109, 22.07], [8.192, 1.139, 21.88], [4.693, 7.642, 23.466], [1.146, 1.246, 19.725], [9.998, 3.969, 18.694], [1.189, 2.388, 23.466], [2.742, 3.966, 18.389], [6.436, 3.537, 23.889], [1.149, 6.583, 19.775], [8.277, 6.87, 19.881], [6.44, 9.191, 18.436], [8.194, 7.642, 23.467], [8.357, 2.906, 17.981], [6.44, 4.977, 22.365], [2.94, 4.978, 22.372], [4.672, 6.545, 19.704], [3.153, 2.457, 19.635], [1.192, 7.644, 23.471], [9.939, 1.098, 23.837], [2.805, 7.767, 19.745], [6.36, 2.54, 19.662], [4.691, 4.895, 18.318], [9.941, 4.98, 22.372], [8.195, 6.388, 21.884], [3.057, 9.239, 18.367], [3.676, 8.081, 14.286], [6.423, 5.267, 20.206], [8.192, 3.862, 22.079], [8.195, 9.111, 22.074], [2.974, 0.0, 20.208], [2.942, 6.349, 23.842], [7.532, 0.498, 17.825], [2.937, 1.095, 23.827], [1.19, 3.864, 22.084], [6.444, 6.347, 23.837], [8.105, 1.361, 19.648], [9.775, 0.016, 20.148], [4.687, 3.86, 22.074], [8.19, 2.391, 23.466], [9.939, 3.539, 23.898], [4.737, 1.25, 19.813], [2.894, 5.245, 20.172], [1.187, 6.391, 21.888], [0.672, 0.728, 15.336], [3.978, 6.082, 15.938], [4.853, 7.621, 12.904], [6.029, 9.07, 12.664], [9.724, 6.1, 11.584], [4.88, 4.378, 15.992], [0.948, 1.494, 13.598], [8.152, 4.207, 12.403], [10.561, 9.449, 15.328], [6.092, 2.913, 16.823], [4.688, 0.008, 18.234], [6.835, 3.581, 13.33], [9.832, 2.488, 20.044], [6.429, 7.736, 19.94], [2.147, 0.725, 16.23], [6.757, 8.443, 16.54], [1.546, 6.623, 15.045], [7.568, 0.342, 14.804], [5.909, 2.602, 12.272], [7.728, 9.666, 13.338], [7.284, 6.973, 15.653], [2.501, 8.3, 16.628], [9.115, 6.604, 15.942], [10.11, 9.062, 19.096], [7.792, 1.814, 16.196], [3.339, 3.482, 16.526]]}, "run_times": ["melt and quench of 2 cells with the learned potential PET-MAD, 64 runs (170 atoms): 2,141 to 6,332 s each on 4 vCPUs (AMD EPYC, Intel Xeon).", "r²SCAN relaxation, 128 runs (170 atoms): 119 to 1,205 s each on 16 vCPUs (AMD EPYC, Intel Xeon).", "HSE06 single point, 4 runs (170 atoms): 407 to 812 s each on 16 vCPUs (AMD EPYC)."]}